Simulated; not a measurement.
{"formula": "Sr2PmPaS6", "space_group": "P2_1/c", "property": "effective masses", "method": {"name": "r²SCAN+rVV10 without spin–orbit coupling or phonons, as the bare bands' conductivity masses, averaged over each edge's carriers at 300 K", "program": "Our DFT code and BoltzTraP2 26.3.1"}, "notes": ["A carrier's mass is the harmonic mean over directions.", "The distance to the next band is the least at one k-point, among the states within 0.1 eV of the edge.", "A density-of-states mass gives the effective density of states at 300 K, and can lie under the conductivity mass where a band isn't parabolic.", "Real 4f levels, which are left out, can lie within the gap, and then take the place of a band edge.", "Values are capped at 50 mₑ. A heavier mass is only rough, and the interpolation's noise can make it far too light.", "In reality an actinide's 5f bands are much changed by spin–orbit coupling and by correlation, which are left out, so the figures for any edge that is made of them are only a rough guide.", "Coordinates of k are in the reciprocal axes of the conventional cell.", "The remaining notes are on the crystal's structure and ground state.", "Few compounds of Pa have been made, so a missing competing phase is likelier than usual.", "Pm is calculated as trivalent, with its 4f electrons held in the core, so their moment and levels are left out. Its PAW file is pslibrary's, regenerated with an added f projector that was set by agreement with VASP.", "The gap in r²SCAN+rVV10 is usually too narrow, but the 4f levels that are left out, above all Pr's and Tb's, can really lie inside a wide gap, and make the real one narrower still.", "With spin–orbit coupling a gap in r²SCAN+rVV10 is usually too narrow, so it needn't be nearer the real one than the gap without.", "The ground state's values with spin–orbit coupling are our DFT code's without it, plus the changes that VASP finds in r²SCAN, since our DFT code can't add it with our PAW files that hold 4f electrons in the core."], "caution": "Some of these results are doubtful; see the notes after them.", "structure": {"cell": {"a": 6.949, "b": 7.501, "c": 12.309, "beta": 124.23}, "sites": [["Sr", "4e", 0.2208, 0.0831, 0.7494], ["Pm", "2a", 0, 0, 0], ["Pa", "2d", 0.5, 0, 0.5], ["S", "4e", 0.1309, 0.1851, 0.4376], ["S", "4e", 0.2566, 0.7002, 0.4336], ["S", "4e", 0.3817, 0.0434, 0.2574]], "relaxed_in": "r²SCAN+rVV10", "starting_structure": "a calculated one from the Alexandria database"}, "values": {"electron_mass_mₑ": "over 50", "electron_masses_by_direction_mₑ": {"along a": 35, "normal to the ab plane": "over 50", "along b": "over 50"}, "electron_density_of_states_mass_mₑ": 18, "effective_density_of_conduction_states_at_300_K_per_cm3": 1.9e+21, "conduction_bottom_at": "zone-boundary point k = (0.5, 0, 0)", "distance_to_the_next_conduction_band_eV": 0.0, "hole_mass_mₑ": 1.8, "hole_masses_by_direction_mₑ": {"at 5° from the normal to the ab plane": 0.77, "at 5° from a": 5.0, "along b": 5.2}, "hole_density_of_states_mass_mₑ": 6.0, "effective_density_of_valence_states_at_300_K_per_cm3": 3.7e+20, "valence_top_at": "zone-boundary point k = (0.5, 0, 0)", "distance_to_the_next_valence_band_eV": 0.0}, "ground_state": {"method": "r²SCAN+rVV10", "program": "our DFT code", "energy_above_hull_meV_per_atom": 0, "magnetic_order_without_4f_moments": "none"}, "notes_on_the_results": {"notes": ["Electrons, whose edge lies at the zone-boundary point k = (0.5, 0, 0): 34.7 mₑ along a, 85 normal to the ab plane and 140 along b, with a harmonic mean of 63. Their density-of-states mass, with all bands and valleys, is 17.8 mₑ. At the edge's own wavevector, the next band lies 0.01 eV higher. Among the states within 0.1 eV of the edge, that vertical distance falls to zero.", "The remaining notes are on the crystal's structure and ground state.", "The ground state's band edges weren't searched for again with spin–orbit coupling, so its gap with that may be too wide."], "on_the_method": {"known_error": "We have no test on bands as narrow as its electrons', whose masses depend strongly on the functional, and whose real carriers often hop as small polarons."}}, "run_times": {"this_property": ["Our DFT code, r²SCAN+rVV10 single point with band energies, 6 runs (20 atoms, 24 k-points): from 9 s (bands at 53 k-points) to 55 s (bands at 320 k-points) on 16 vCPUs, summing to 3.6 min.", "Our DFT code, r²SCAN+rVV10 single point with band energies (20 atoms, 24 k-points, bands at 1 k-point): 19 s on 4 vCPUs (Intel Xeon).", "BoltzTraP2, band interpolation and Boltzmann transport (20 atoms, 19 bands, 537 irreducible k-points): 20 s on 4 vCPUs (AMD EPYC).", "Together these used 60 vCPU-minutes."]}}